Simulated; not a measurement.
{"formula": "Na2Ca2US6", "space_group": "C2/m", "property": "spin–orbit splittings at the band edges", "method": {"name": "r²SCAN with spin–orbit coupling", "program": "dft", "known_error": "In our tests on 11 semiconductors with no atom heavier than tellurium, r²SCAN's split-off energies were typically 5% under the measured ones (in Carrier and Wei, arXiv:cond-mat/0403409), while its gaps are usually too narrow, and its spin splittings have had only one test against measurement (Sakano et al., arXiv:1205.3005)."}, "notes": ["The bands, and so the gap, were made self-consistent with spin–orbit coupling, with no atom moved.", "The crystal has an inversion, which with time reversal keeps every level twofold, so no band's spins are split.", "Coordinates of k are in the reciprocal axes of the conventional cell.", "The remaining notes are on the crystal's structure and ground state.", "The gap in r²SCAN+rVV10 is typically 20 to 30% too narrow, by our tests.", "With spin–orbit coupling a gap in r²SCAN+rVV10 is usually too narrow, so it needn't be nearer the real one than the gap without."], "structure": {"cell": {"a": 6.969, "b": 11.788, "c": 6.889, "beta": 109.86}, "sites": [["Na", "4g", 0, 0.1735, 0], ["Ca", "4h", 0, 0.3353, 0.5], ["U", "2c", 0, 0, 0.5], ["S", "4i", 0.2254, 0, 0.2757], ["S", "8j", 0.2286, 0.1547, 0.7268]], "relaxed_in": "r²SCAN+rVV10", "starting_structure": "a calculated one from the Alexandria database"}, "values": {"r²SCAN_gap_without_the_coupling_eV": 1.25, "r²SCAN_gap_with_the_coupling_eV": 1.11, "valence_top_at": "near k = (0.46, 0.5, −0.46)", "conduction_bottom_at": "zone-boundary point k = (0, 0, 0.5)", "valence_spin_splitting_meV": 0, "valence_spin_splitting_coefficient_α_eV_Å": 0, "conduction_spin_splitting_meV": 0, "conduction_spin_splitting_coefficient_α_eV_Å": 0}, "ground_state": {"method": "r²SCAN+rVV10", "program": "dft", "energy_above_hull_meV_per_atom": 71, "magnetic_order": "none"}, "notes_on_the_results": {"notes": ["Without the coupling, neither edge is a threefold level that lies clear of the other bands, so no split-off energy is given."]}, "run_times": {"this_property": ["r²SCAN single point, 2 runs (11 atoms): 11 s (32 k-points) and 33 s (160 k-points) on 4 vCPUs (Intel Xeon).", "r²SCAN single point with band energies, 2 runs (11 atoms, 32 k-points): 25 s (bands at 21 k-points) and 33 s (bands at 69 k-points) on 4 vCPUs (Intel Xeon).", "r²SCAN+SOC single point with band energies (11 atoms, 32 k-points, with a search for the band edges over many further k-points): 6 s on 16 vCPUs (AMD EPYC).", "Together these used 8.4 vCPU-minutes."]}}